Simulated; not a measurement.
{"formula": "SrAl2O4", "space_group": "P6_3", "property": "point defect", "of": {"defect": "O vacancy", "site": ["O", "6c", 0.0948, 0.3677, 0.5079]}, "method": {"name": "HSE06 supercell at one k-point, with the atoms held where r²SCAN left them after a search in PBEsol, and corrected for its size", "program": "VASP 6.6.1, with our DFT code for the band gap and the permittivities, and pydefect 0.10.1 for the correction", "known_error": "Seven anion vacancies' levels were 0.5 eV from measured ones on average."}, "notes": ["Only the nearest neighbours are listed, so longer bonds may be left out.", "The remaining notes are on the crystal's structure and ground state.", "A real form can lie above another if it is made at high pressure or temperature. DFT can also misrank two forms, as r²SCAN puts rutile above anatase, and hcp Co above bcc.", "The gap in r²SCAN is typically 20 to 30% too narrow, by our tests."], "caution": "Some of these results are doubtful; see the notes after them.", "values": {"host_band_gap_eV": 5.83, "stable_charges": [2, 0], "further_charges_may_be_stable": true, "transition_levels": [{"charges": "+2/0", "above_valence_band_eV": 3.51, "below_conduction_band_eV": 2.32}]}, "structure": {"cell": {"a": 8.905, "c": 8.401}, "sites": [["Sr", "2a", 0, 0, 0], ["Sr", "2b", "1/3", "2/3", 0.0163], ["Sr", "2b", "1/3", "2/3", 0.478], ["Al", "6c", 0.016, 0.3391, 0.3122], ["Al", "6c", 0.0201, 0.3364, 0.7045], ["O", "6c", 0.0935, 0.5514, 0.2397], ["O", "6c", 0.0948, 0.3677, 0.5079], ["O", "6c", 0.1113, 0.231, 0.2202], ["O", "6c", 0.2081, 0.418, 0.8214]], "relaxed_in": "r²SCAN", "starting_structure": "a calculated one from the Materials Project"}, "ground_state": {"method": "r²SCAN", "program": "our DFT code", "energy_above_hull_meV_per_atom": 7, "magnetic_order": "none"}, "notes_on_the_results": {"notes": ["Charges from +2 to 0 were calculated, in a supercell of 126 atoms whose images lie 12.2 Å apart. There, at one mean-value k-point, away from Γ, VASP relaxed nine defect structures with PBEsol, and then, with r²SCAN, the best at each charge that the defect held. A relaxation stops, often at its first step in the second functional, once it is predicted to gain under 4 meV more in the first or 8 meV in the second, and that gain is counted. One that runs out of steps may have up to 50 meV left. The size correction (after Kumagai and Oba) uses a static permittivity of 10.0 to 10.1 by axis. Of three sites it is on the one that is lowest at a charge of +2, by 0.39 and 0.92 eV in PBEsol. Its other charges were started only there, and on another site its levels may differ. Of the four sites that O has, only three were calculated.", "VASP then ran HSE06 on three of the defect's structures and on the perfect cell, with the atoms held. Those are the states that were stable in r²SCAN or might become so, and the hybrid hasn't tested any other charge. The valence-band top is the perfect cell's highest level, moved by r²SCAN's step from its k-point to the true top, and the gap of 5.8 eV is HSE06's by our DFT code.", "As the Fermi level rises through the gap, the defect's charge goes from +2 to 0. (+2/0) lies 3.51 eV above the valence-band top and 2.32 eV below the conduction-band bottom. It takes more than one electron at once (negative U), and there the charge +1 lies 0.22 eV higher. No negative state was found to be stable in the gap.", "Counting from the valence-band top, the study from r²SCAN's energies, in the same gap, has (+2/0) at 3.56 eV.", "At a charge of +2, one Al atom nearby moves 1.0 Å away from the site, and then has 4 O at 1.73 to 1.96 Å, while one other Al atom moves 0.9 Å away from the site. At a charge of 0, its 2 nearest Al (at first 1.75 Å away) move about 0.25 Å inwards.", "No run was made at a negative charge, since the search stops where PBEsol shows no level of the defect's own for more electrons, so such a state isn't ruled out.", "HSE06 often makes so wide a gap too narrow, by a few tenths of an eV or, in the widest, by over 2 eV, so levels may lie further from one edge or both than is given, and one just inside the true gap may be missed.", "The remaining notes are on the crystal's structure and ground state.", "The crystal lies 7 meV per atom above another structure of this formula, a measured one (COD 2002284) in space group P2_1."]}, "run_times": {"this_property": ["Our DFT code, r²SCAN single point (42 atoms, 3×3×3 k-mesh): 24 s on 4 vCPUs (AMD EPYC).", "Our DFT code, HSE06 single point (42 atoms, 3×3×3 k-mesh): 2.6 min on 16 vCPUs (AMD EPYC).", "Our DFT code, r²SCAN single point with band energies (42 atoms, 4×4×4 k-mesh, bands at 4 k-points): 15 s on 16 vCPUs (AMD EPYC).", "Our DFT code, r²SCAN DFPT Γ-point phonons, permittivity and Born charges with their ground state (42 atoms, 3×3×3 k-mesh, further k-points of its own for the field's response): 3.4 min on 16 vCPUs (AMD EPYC).", "pydefect, finite-size charge corrections, 10 runs: 2 to 3 s each on 4 vCPUs, summing to 28 s.", "Its runs, timed or not, include those on the perfect crystal, and the semilocal search for the defect's structures."]}}